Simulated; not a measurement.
{"formula": "Ba3Bi2ScO9", "space_group": "P-3m1", "property": "optical response and colour of a metal", "method": {"name": "r²SCAN", "program": "dft", "known_error": "In our tests on 21 metals, its reflectance near 633 nm missed the measured one by 4 percentage points in the median, but by 19 to 28 in copper, TiN and AuAl₂, and in an earlier test by 38 in VN."}, "notes": ["The spectrum is that of independent particles, without local fields or spin–orbit coupling. The free electrons' damping isn't calculated, but taken as 0.1 eV. The transitions between bands are smeared by 0.1 eV, and their lifetimes, which would smooth peaks and dips, are left out.", "A reflectance is a flat surface's at normal incidence, and the colour is that of its mirror reflection in daylight. They and ε are means over polarisations. The film is free-standing and has that mean ε, and the sunlight is AM1.5G. The sphere is far smaller than the wavelength, and a value for a range is a mean over photon energy.", "The lowest plasmon is taken as the first energy at which ε₁ rises through zero with an ε₂ under 2, or under 5 if that zero is sharp. The strongest peak of energy loss can lie far higher."], "caution": "The crystal's structure or ground state is in some doubt; see the notes after the results.", "structure": {"cell": {"a": 6.011, "c": 7.378}, "sites": [["Ba", "1a", 0, 0, 0], ["Ba", "2d", "1/3", "2/3", 0.3366], ["Bi", "2d", "1/3", "2/3", 0.824], ["Sc", "1b", 0, 0, 0.5], ["O", "3e", 0.5, 0, 0], ["O", "6i", 0.165, 0.835, 0.6639]], "relaxed_in": "r²SCAN", "starting_structure": "a calculated one from the Alexandria database"}, "values": {"unscreened_plasma_energy_of_free_electrons_eV": 1.9, "least_unscreened_plasma_energy_over_polarisations_eV": 0.87, "polarisation_of_plasmon_and_onset": "across c", "lowest_plasmon_eV": 0.94, "interband_onset_eV": 1.42, "width_of_clear_window_above_plasmon_eV": 0.48, "reflectance_percent": {"450 nm": 16, "550 nm": 18, "633 nm": 14, "650 nm": 14}, "permittivity_at_633_nm": {"ε1": 4.6, "ε2": 1.4}, "interband_ε2": {"0.5 eV": 0.0, "0.75 eV": 0.0, "1 eV": 0.0, "1.25 eV": 0.21, "1.5 eV": 1.7, "2 eV": 1.3, "3 eV": 1.5, "5 eV": 1.5}, "colour_CIELAB": {"L*": 48, "a*": -8, "b*": 2, "C*": 8}, "sunlight_absorbed_by_an_opaque_piece_percent": 81, "daylight_through_a_10_nm_film_percent": 78, "width_of_hyperbolic_range_eV": 0.49, "absorption_of_a_small_sphere_in_water_um2_per_um3": {"400 to 700 nm": 7.4, "700 to 1350 nm": 3.0}, "mean_interband_ε2_from_800_to_2500_nm": 0.3}, "ground_state": {"method": "r²SCAN", "program": "dft", "energy_above_hull_meV_per_atom": 25, "magnetic_order": "none"}, "notes_on_the_results": {"notes": ["The free electrons' plasma energy is 1.90 eV (2.2 across c and 0.9 along c). The plasmon is given for light polarised across c, where the crystal conducts best. With the transitions between bands, the lowest plasmon lies at 0.94 eV, where that polarisation's ε₁ rises through zero and ε₂, with the free electrons' part, is 0.60. By axis, the lowest plasmons are: 0.94 eV across c and 0.34 eV along c.", "Up to 8 eV, the mean ε₂ of the transitions between bands has local peaks of 2.3 at 1.7 eV, 2.7 at 2.5 eV, 2.1 at 3.6 eV and 5.8 at 6.5 eV. For light polarised across c, the ε₂ of the transitions between bands first reaches 1 at 1.42 eV. It stays under 1 from the plasmon up to 1.42 eV, which is a clear window of 0.48 eV.", "At 633 nm, by axis, ε is 3.5 + 0.93i across c and 6.7 + 2.4i along c. Depending on the polarisation, it reflects 10% across c and 22% along c, a contrast of 11 points by the unrounded values.", "Between 0.5 and 5 eV, a small sphere of it in water absorbs with its most prominent peak at 0.75 eV, where its cross-section for each volume is 44 μm² per μm³ and ε is −3.3 + 1.2i for the polarisation that absorbs most. The sphere's plasmon needs ε₁ near −3.5 and a small ε₂.", "From 0.39 eV to 0.88 eV the crystal is hyperbolic: ε₁ is negative for one polarisation and positive for another, and in both larger in size than ε₂. The loss matters least at 0.55 eV, where ε is −11 + 2.9i across c and 3.8 + 0.44i along c. Its lower end is set by the positive ε₁, and just beyond it ε is 1.2 + 1.3i along c. Its upper end is set by the negative ε₁, and just beyond it ε is −0.67 + 0.70i across c.", "The remaining notes are on the crystal's structure and ground state.", "By the formula's charges, its Bi has a partly filled s shell, so in the real crystal those ions may split into two valences and open a gap. In our tests BaBiO₃, SrBiO₃ and BiO₂ were metals with one Bi site, but had gaps in lower forms with two."]}, "run_times": {"this_property": ["r²SCAN single point with independent-particle optics (15 atoms, 288 k-points, 153 bands, k·p interpolation between the k-points): 82 s on 4 vCPUs (AMD EPYC)."]}}